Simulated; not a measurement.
{"material": "amorphous SiO₂/largely crystalline HfO₂ with an oxide layer of 75% Sr and 25% B", "family": "dipole layers between amorphous silica and largely crystalline hafnia", "design": {"dopant": "B", "codopant": "Sr", "share": 75}, "added_cations_1e14_per_cm2": {"B": 1.81, "Sr": 5.44}, "method": "Learned potentials made this structure. NEP89 quenched the two films, and PET-MAD relaxed them, and then, with every mass set to 25 u, melted the middle of the stack at 5000 K, held it at 3200 K for 4.5 ps, cooled it to 1400 K in 9 ps and then to 100 K, and relaxed it. r²SCAN at 500 eV (PAW, Γ point, dipole correction) then relaxed it for up to 12 steps, towards 0.12 eV/Å. Atoms tagged 0 stayed where the potentials put them, and those tagged 2 moved as one body. The undoped stacks' and crystalline oxides' values were calculated beforehand in the DFT code, with the same PAW files. A threshold shift is the vacuum step of a blank, which is the same stack with a layer of HfO₂, less this stack's.", "check_against_measurements": "This method missed its check: for six elements, differences between mean shifts were 0.32 V off, where 0.25 was allowed and predicting no change gives 0.44. That supports a large change's direction, and not its size. The other quantities are unchecked. No measured shift was compared for B. Measured with Sr alone, in other stacks: the most negative of five caps of unknown dose (Kirsch et al., Applied Physics Letters, 2008), whose shifts were 0.25 to 0.6 V in size (Sivasubramani et al., VLSI Symposium 2007).", "limits": "There is no silicon channel, gate metal or fixed charge, and the layer was put at the interface by hand. The potentials have no explicit long-range electrostatics. PET-MAD's energies favour large dipoles more than r²SCAN's do, so it probably exaggerates differences between layers. The slab's free faces can set its gap. The melt's height is fixed by an assumed volume for each oxide, which the added thickness mostly repeats.", "note": "This is one small glass. Its step scatters from glass to glass by 0.6 to 1.2 V, depending on the layer, so only the mean of many is a prediction. A state's shares are as the DFT code divides it among the atoms, and another division would give other shares.", "zero_of_the_shifts": "The blank only adds HfO₂ to HfO₂, which should shift nothing, yet its vacuum step lies 0.26 ± 0.05 V from that of the stack with no layer, for an unknown cause. So the zero of these shifts is unsure by about that much, and those from the blank were mostly more negative than the measured ones.", "threshold_shift_of_all_cells_V": {"mean": -0.932, "standard_error": 0.089, "cells": 127, "mean_from_the_stack_with_no_layer": -0.661}, "r2SCAN": {"vacuum_step_hafnia_less_silica_eV": -2.207, "slab_gap_eV": 2.708, "highest_filled_state_shares": {"O": 0.93, "Si": 0.06, "Hf": 0.0, "Sr": 0.0, "B": 0.0}, "lowest_empty_state_shares": {"O": 0.41, "Si": 0.0, "Hf": 0.59, "Sr": 0.0, "B": 0.0}, "threshold_shift_V": 0.383, "largest_force_left_eV_per_angstrom": 0.104, "dopants": {"B": {"effective_coordination_number": 2.97, "oxygen_bond_angstrom": 1.387, "share_of_its_oxygens_on_Si": 0.17, "share_of_its_oxygens_on_Hf": 0.5}, "Sr": {"effective_coordination_number": 5.17, "oxygen_bond_angstrom": 2.56, "share_of_its_oxygens_on_Si": 0.54, "share_of_its_oxygens_on_Hf": 0.46}}, "Si_O_Si_bridges": 43, "oxygens_on_one_Si": 10, "O_O_bonds": 0}, "structure_from_the_learned_potentials": {"cell_angstrom": [10.5, 10.5, 29.0], "elements": "O Si O O O O O O Si Si O O O Si O O O Si O O Si O O O Si Si O Si Si Si Si O O O O O O Si Si O Si O Si O O O O O Si Si O O O Si O O O Si O O Si O Si O O Si Si O O O O O Hf O O O Hf O O O O O O O O O Hf O Hf O O O O O O O Hf O O O O O Hf O Hf O O O Hf O Hf Hf Hf O O O Hf O Hf Hf O O O Hf Hf O Hf O Hf O O Hf O O O Hf O Hf Hf Hf O Hf O O O Sr Sr Sr O O Sr O O B Sr O B Sr O O O", "tags": "11000011000111110101000110110001100010001001010111000100100101010110100021211122221122221212212211122111121222221212111121122122212211111212211111111111111111111", "positions_angstrom": [[1.075, 4.633, 11.598], [0.674, 1.236, 9.404], [7.84, 9.416, 5.761], [8.157, 5.403, 7.551], [1.144, 0.239, 6.008], [3.814, 4.537, 5.749], [7.989, 9.203, 9.926], [6.638, 0.95, 9.917], [5.002, 1.686, 6.284], [2.759, 5.348, 6.711], [5.724, 2.92, 5.538], [1.278, 0.311, 10.635], [5.382, 9.378, 10.681], [0.607, 9.51, 11.433], [9.084, 3.623, 12.142], [8.596, 7.919, 13.922], [7.448, 3.324, 9.059], [10.231, 3.911, 10.999], [1.737, 1.59, 8.13], [10.46, 8.576, 10.287], [8.158, 5.497, 5.923], [0.932, 2.723, 5.81], [3.029, 6.828, 6.13], [9.438, 4.859, 9.914], [8.986, 9.471, 13.678], [9.995, 9.21, 8.814], [9.758, 10.092, 15.041], [2.29, 4.439, 12.709], [6.322, 9.556, 6.327], [4.019, 7.942, 6.745], [8.679, 4.283, 8.601], [5.062, 5.736, 10.168], [7.642, 9.616, 16.434], [1.177, 5.092, 6.61], [6.14, 9.698, 7.945], [0.122, 8.522, 5.765], [1.988, 3.295, 13.726], [4.744, 5.787, 8.607], [5.435, 4.437, 5.992], [9.903, 0.354, 8.863], [7.698, 4.096, 12.909], [5.652, 0.36, 5.667], [0.051, 3.935, 6.388], [6.884, 2.887, 13.57], [9.838, 3.474, 7.783], [5.229, 3.035, 10.308], [8.956, 8.503, 7.801], [0.196, 2.576, 10.206], [8.297, 0.311, 15.549], [6.2, 2.299, 9.18], [4.578, 7.365, 8.182], [5.369, 8.294, 5.914], [9.338, 4.465, 5.434], [8.731, 6.518, 14.84], [8.583, 6.984, 5.523], [2.973, 9.179, 6.655], [3.8, 4.386, 11.992], [1.333, 9.26, 6.612], [5.412, 1.902, 7.829], [3.978, 7.444, 14.301], [9.041, 8.372, 6.179], [1.685, 8.839, 12.414], [1.845, 1.586, 6.51], [8.152, 1.813, 16.066], [5.596, 4.886, 7.554], [5.178, 4.418, 11.157], [6.563, 9.755, 9.588], [3.397, 1.702, 6.101], [9.803, 9.919, 12.4], [3.217, 5.222, 8.294], [0.969, 8.95, 8.168], [6.674, 5.241, 5.294], [6.529, 7.741, 23.28], [9.54, 0.717, 18.111], [10.486, 6.003, 23.653], [1.471, 2.556, 19.791], [8.266, 9.623, 18.399], [1.772, 4.21, 17.865], [2.427, 9.499, 23.701], [5.232, 9.49, 23.65], [2.746, 4.244, 21.877], [0.026, 4.255, 21.69], [4.104, 9.428, 20.038], [4.196, 2.533, 19.981], [2.428, 5.993, 23.695], [8.002, 0.745, 21.889], [6.528, 0.742, 23.277], [7.674, 9.495, 23.706], [0.356, 4.261, 19.532], [0.033, 0.746, 21.693], [3.323, 1.992, 16.225], [10.478, 2.506, 23.644], [2.752, 0.744, 21.885], [1.409, 9.446, 19.765], [5.283, 7.736, 21.692], [8.004, 7.749, 21.896], [2.875, 9.567, 18.284], [7.657, 10.432, 13.986], [7.025, 0.824, 18.234], [5.275, 4.241, 21.684], [2.422, 2.498, 23.695], [9.426, 9.518, 20.091], [5.602, 0.792, 19.636], [7.017, 4.081, 17.821], [2.965, 2.452, 18.267], [0.034, 7.76, 21.701], [4.316, 7.8, 17.887], [7.998, 4.25, 21.884], [3.866, 5.993, 22.167], [7.669, 2.495, 23.695], [9.116, 5.999, 22.18], [1.278, 4.247, 23.273], [2.898, 6.002, 18.052], [5.281, 0.737, 21.689], [4.122, 5.98, 19.923], [5.231, 5.986, 23.645], [5.339, 7.714, 19.621], [6.721, 2.601, 19.841], [0.277, 7.733, 19.522], [8.277, 5.845, 18.052], [5.227, 2.494, 23.642], [9.232, 7.773, 18.147], [1.709, 7.819, 17.82], [1.284, 7.749, 23.283], [1.279, 0.748, 23.278], [7.78, 6.504, 16.182], [3.868, 9.494, 22.172], [7.674, 5.992, 23.704], [9.112, 2.499, 22.17], [9.409, 5.921, 19.951], [10.484, 9.507, 23.664], [3.862, 2.495, 22.166], [4.296, 4.222, 17.931], [2.413, 5.893, 13.518], [6.64, 9.252, 19.517], [8.212, 2.452, 18.328], [6.658, 6.172, 19.248], [6.524, 4.243, 23.272], [0.386, 0.771, 19.613], [9.12, 9.499, 22.184], [2.753, 7.746, 21.888], [5.584, 4.261, 19.464], [9.426, 2.535, 19.992], [9.569, 4.215, 17.9], [8.166, 5.272, 13.935], [6.01, 0.864, 12.392], [1.328, 8.416, 15.077], [5.377, 8.79, 15.75], [6.561, 4.763, 11.902], [1.455, 6.025, 19.583], [3.725, 7.873, 11.623], [4.814, 0.647, 14.924], [4.301, 0.692, 18.194], [3.188, 6.39, 14.598], [0.857, 4.217, 15.57], [1.757, 0.771, 18.098], [3.705, 0.736, 15.747], [5.755, 2.878, 15.756], [2.864, 5.977, 15.887], [10.274, 6.374, 15.232], [3.113, 9.997, 16.152]]}, "structure_after_r2SCAN": {"cell_angstrom": [10.5, 10.5, 29.0], "elements": "O Si O O O O O O Si Si O O O Si O O O Si O O Si O O O Si Si O Si Si Si Si O O O O O O Si Si O Si O Si O O O O O Si Si O O O Si O O O Si O O Si O Si O O Si Si O O O O O Hf O O O Hf O O O O O O O O O Hf O Hf O O O O O O O Hf O O O O O Hf O Hf O O O Hf O Hf Hf Hf O O O Hf O Hf Hf O O O Hf Hf O Hf O Hf O O Hf O O O Hf O Hf Hf Hf O Hf O O O Sr Sr Sr O O Sr O O B Sr O B Sr O O O", "tags": "11000011000111110101000110110001100010001001010111000100100101010110100021211122221122221212212211122111121222221212111121122122212211111212211111111111111111111", "positions_angstrom": [[1.224, 4.63, 11.396], [0.704, 1.209, 9.372], [7.84, 9.416, 5.761], [8.157, 5.403, 7.551], [1.144, 0.239, 6.008], [3.814, 4.537, 5.749], [8.118, 9.248, 9.898], [6.723, 0.943, 9.863], [5.002, 1.686, 6.284], [2.759, 5.348, 6.711], [5.724, 2.92, 5.538], [1.431, 0.268, 10.509], [5.519, 9.365, 10.651], [0.769, 9.481, 11.307], [9.263, 3.638, 12.119], [8.718, 7.928, 13.643], [7.448, 3.324, 9.059], [10.339, 3.907, 10.911], [1.737, 1.59, 8.13], [10.539, 8.522, 10.247], [8.158, 5.497, 5.923], [0.932, 2.723, 5.81], [3.029, 6.828, 6.13], [9.47, 4.853, 9.893], [9.125, 9.483, 13.42], [9.995, 9.21, 8.814], [9.906, 10.076, 14.799], [2.388, 4.394, 12.537], [6.322, 9.556, 6.327], [4.019, 7.942, 6.745], [8.679, 4.283, 8.601], [5.082, 5.729, 10.156], [7.794, 9.608, 16.138], [1.177, 5.092, 6.61], [6.14, 9.698, 7.945], [0.122, 8.522, 5.765], [2.045, 3.22, 13.502], [4.744, 5.787, 8.607], [5.435, 4.437, 5.992], [9.903, 0.354, 8.863], [7.827, 4.095, 12.756], [5.652, 0.36, 5.667], [0.051, 3.935, 6.388], [6.994, 2.881, 13.375], [9.838, 3.474, 7.783], [5.258, 2.996, 10.28], [8.956, 8.503, 7.801], [0.236, 2.532, 10.184], [8.454, 0.308, 15.266], [6.232, 2.277, 9.15], [4.578, 7.365, 8.182], [5.369, 8.294, 5.914], [9.338, 4.465, 5.434], [8.837, 6.563, 14.607], [8.583, 6.984, 5.523], [2.973, 9.179, 6.655], [3.963, 4.352, 12.006], [1.333, 9.26, 6.612], [5.412, 1.902, 7.829], [4.205, 7.308, 13.932], [9.041, 8.372, 6.179], [1.84, 8.81, 12.295], [1.845, 1.586, 6.51], [8.343, 1.812, 15.79], [5.596, 4.886, 7.554], [5.289, 4.394, 11.102], [6.677, 9.758, 9.55], [3.397, 1.702, 6.101], [9.994, 10.002, 12.222], [3.217, 5.222, 8.294], [0.969, 8.95, 8.168], [6.674, 5.241, 5.294], [6.874, 7.679, 22.899], [9.863, 0.653, 17.714], [10.83, 5.94, 23.272], [1.784, 2.49, 19.427], [8.589, 9.558, 18.035], [2.072, 4.141, 17.521], [2.772, 9.436, 23.319], [5.577, 9.428, 23.268], [3.091, 4.181, 21.495], [0.371, 4.192, 21.309], [4.442, 9.382, 19.66], [4.512, 2.456, 19.602], [2.773, 5.93, 23.313], [8.346, 0.682, 21.508], [6.872, 0.679, 22.895], [8.018, 9.433, 23.325], [0.669, 4.197, 19.157], [0.377, 0.683, 21.312], [3.57, 1.901, 15.88], [10.822, 2.444, 23.263], [3.096, 0.681, 21.504], [1.744, 9.382, 19.406], [5.627, 7.673, 21.31], [8.349, 7.686, 21.514], [3.196, 9.492, 17.918], [7.808, 10.452, 13.717], [7.387, 0.756, 17.973], [5.62, 4.178, 21.302], [2.766, 2.435, 23.314], [9.764, 9.468, 19.715], [5.901, 0.721, 19.26], [7.321, 4.06, 17.465], [3.258, 2.388, 17.905], [0.379, 7.697, 21.319], [4.627, 7.731, 17.521], [8.343, 4.187, 21.502], [4.211, 5.93, 21.786], [8.014, 2.432, 23.314], [9.461, 5.936, 21.798], [1.623, 4.185, 22.892], [3.212, 5.935, 17.713], [5.626, 0.675, 21.307], [4.448, 5.917, 19.554], [5.576, 5.924, 23.264], [5.669, 7.659, 19.244], [7.026, 2.569, 19.47], [0.61, 7.679, 19.143], [8.577, 5.814, 17.71], [5.572, 2.431, 23.261], [9.566, 7.722, 17.776], [2.009, 7.754, 17.47], [1.629, 7.686, 22.902], [1.623, 0.685, 22.897], [7.885, 6.618, 15.947], [4.212, 9.432, 21.791], [8.018, 5.929, 23.323], [9.456, 2.436, 21.789], [9.728, 5.864, 19.578], [10.828, 9.444, 23.283], [4.207, 2.432, 21.784], [4.607, 4.149, 17.555], [2.454, 5.847, 13.35], [6.978, 9.156, 19.153], [8.51, 2.414, 17.964], [6.985, 6.116, 18.926], [6.869, 4.18, 22.89], [0.693, 0.703, 19.229], [9.465, 9.436, 21.803], [3.097, 7.684, 21.507], [5.901, 4.214, 19.09], [9.751, 2.475, 19.613], [9.873, 4.18, 17.52], [8.214, 5.292, 13.791], [5.982, 0.871, 12.26], [1.499, 8.389, 14.777], [5.648, 8.651, 15.339], [6.724, 4.754, 11.721], [1.773, 5.961, 19.234], [3.866, 7.857, 11.409], [5.035, 0.557, 14.572], [4.637, 0.626, 17.789], [3.371, 6.32, 14.311], [0.96, 4.206, 15.309], [2.078, 0.697, 17.75], [3.945, 0.644, 15.407], [5.917, 2.885, 15.5], [3.145, 5.915, 15.611], [10.369, 6.383, 15.025], [3.363, 9.901, 15.806]]}, "run_times": ["melt and quench of 2 cells with the learned potential PET-MAD, 64 runs (161 atoms): 2,542 to 6,473 s each on 4 vCPUs (AMD EPYC, Intel Xeon).", "r²SCAN relaxation, 127 runs (161 atoms): 115 to 875 s each on 16 vCPUs (AMD EPYC, Intel Xeon).", "HSE06 single point, 4 runs (161 atoms): 391 to 465 s each on 16 vCPUs (AMD EPYC)."]}